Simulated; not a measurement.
{"series": "A molecule breaks one of a surface atom's bonds (the proton's relay: none; the surface: α-cristobalite SiO₂(101) with 4.9 single silanols per nm²; the site: 1; the bond: to *O (a back bond); the atom's end groups: F₂; the atom's bonds to the solid: 2; the earlier steps: 1 × HF; the reacting element: Zr)", "what_changes": "the etchant", "about": "These values are gathered from the members' own records, and the series may have further members that aren't given here. A pair of members is compared in the methods that have both. The methods disagree on it if two put it in opposite orders, each by more than any stated margin, and it's otherwise too close to tell if one is within that margin. Signs are counted likewise. A percentage is null where the mean size is within the margin. Agreement between methods doesn't show that they're right.", "quantities": [{"quantity": "the barrier from the lowest earlier minimum on the surface to the saddle, in eV", "methods_and_checks": ["Plane-wave PAW DFT on slabs in VASP 6.6.1, with no zero-point terms. A learned potential proposed the structures, r²SCAN+rVV10 converged them, and any other method is a single point on those. Where 17 saddles from the same search were set against experiments, mostly for small molecules on silicon and metals, r²SCAN+rVV10's energy from the gas was off by 0.38 eV on average (70% of their mean size), and too low in 16. Against seven measured activation energies of eliminations from silanes, halodisilanes and germanes in the gas, r²SCAN+rVV10 with zero-point terms was off by 0.18 eV on average (8%), and missed our mark on the changes between like reactions (0.28 eV off, or about 100% of their mean size). On those molecules ωB97M-V (7%) and CCSD(T) (5%) met our marks. The highest step of one atom's removal didn't predict the measured activation energies of eight whole etches of Si and SiO₂, and missed our mark. Three of those, all by halogens or their atoms, had a stage for which no path to a stable product was found, and the other five were off by 0.8 eV on average (about 80%). These checks, and any counts of repeated searches, are from calculations in our DFT code, another code. The quickest 26 of 28 steps that were searched afresh in both codes had the same sort of outcome, though in one a search found only a part of the path. Their r²SCAN+rVV10 barriers and other energies differed by a mean 0.018 eV (under 2%), and by at most 0.05 eV but for two reaction energies (0.13 and 0.28 eV), whose searches probably found different products. The other 2 weren't compared. RPBE has no dispersion term, so can put a state that dispersion binds, as it does a large adsorbed molecule, far too high. The methods' agreement is therefore also counted without it."], "members": [{"member": "HCl", "note": "The bond may stay as a dative one, so this is an addition across it.", "r²SCAN+rVV10": 0.19, "HSE06-D3(BJ)": 0.2, "rev-vdW-DF2": 0.2, "RPBE": 0.22}, {"member": "H₂O", "note": "The bond may stay as a dative one, so this is an addition across it.", "r²SCAN+rVV10": 0.79, "HSE06-D3(BJ)": 0.79, "rev-vdW-DF2": 0.75, "RPBE": 0.75}], "agreement": {"margin": 0.03, "all methods but RPBE": {"on_each_member's_sign": {"agree": 2, "disagree": 0}, "on_each_pair's_order": {"agree": 1, "disagree": 0}}, "all methods": {"on_each_member's_sign": {"agree": 2, "disagree": 0}, "on_each_pair's_order": {"agree": 1, "disagree": 0}}, "HSE06-D3(BJ) against r²SCAN+rVV10": {"on_each_member's_sign": {"agree": 2, "disagree": 0}, "on_each_pair's_order": {"agree": 1, "disagree": 0}, "mean_difference": 0.005, "mean_absolute_difference_as_percent_of_the_mean_size": 1.0, "mean_absolute_difference_in_changes_between_members_as_percent_of_their_mean_size": 1.7}, "rev-vdW-DF2 against r²SCAN+rVV10": {"on_each_member's_sign": {"agree": 2, "disagree": 0}, "on_each_pair's_order": {"agree": 1, "disagree": 0}, "mean_difference": -0.015, "mean_absolute_difference_as_percent_of_the_mean_size": 5.1, "mean_absolute_difference_in_changes_between_members_as_percent_of_their_mean_size": 8.3}, "RPBE against r²SCAN+rVV10": {"on_each_member's_sign": {"agree": 2, "disagree": 0}, "on_each_pair's_order": {"agree": 1, "disagree": 0}, "mean_difference": -0.005, "mean_absolute_difference_as_percent_of_the_mean_size": 7.1, "mean_absolute_difference_in_changes_between_members_as_percent_of_their_mean_size": 11.7}}}, {"quantity": "the largest rise on the whole way from the reactants to the products, any desorption included, in eV", "methods_and_checks": ["Plane-wave PAW DFT on slabs in VASP 6.6.1, with no zero-point terms. A learned potential proposed the structures, r²SCAN+rVV10 converged them, and any other method is a single point on those. Where 17 saddles from the same search were set against experiments, mostly for small molecules on silicon and metals, r²SCAN+rVV10's energy from the gas was off by 0.38 eV on average (70% of their mean size), and too low in 16. Against seven measured activation energies of eliminations from silanes, halodisilanes and germanes in the gas, r²SCAN+rVV10 with zero-point terms was off by 0.18 eV on average (8%), and missed our mark on the changes between like reactions (0.28 eV off, or about 100% of their mean size). On those molecules ωB97M-V (7%) and CCSD(T) (5%) met our marks. The highest step of one atom's removal didn't predict the measured activation energies of eight whole etches of Si and SiO₂, and missed our mark. Three of those, all by halogens or their atoms, had a stage for which no path to a stable product was found, and the other five were off by 0.8 eV on average (about 80%). These checks, and any counts of repeated searches, are from calculations in our DFT code, another code. The quickest 26 of 28 steps that were searched afresh in both codes had the same sort of outcome, though in one a search found only a part of the path. Their r²SCAN+rVV10 barriers and other energies differed by a mean 0.018 eV (under 2%), and by at most 0.05 eV but for two reaction energies (0.13 and 0.28 eV), whose searches probably found different products. The other 2 weren't compared. RPBE has no dispersion term, so can put a state that dispersion binds, as it does a large adsorbed molecule, far too high. The methods' agreement is therefore also counted without it."], "members": [{"member": "HCl", "note": "The bond may stay as a dative one, so this is an addition across it.", "r²SCAN+rVV10": 0.19, "HSE06-D3(BJ)": 0.2, "rev-vdW-DF2": 0.2, "RPBE": 0.27}, {"member": "H₂O", "note": "The bond may stay as a dative one, so this is an addition across it.", "r²SCAN+rVV10": 0.79, "HSE06-D3(BJ)": 0.79, "rev-vdW-DF2": 0.75, "RPBE": 0.75}], "agreement": {"margin": 0.03, "all methods but RPBE": {"on_each_member's_sign": {"agree": 2, "disagree": 0}, "on_each_pair's_order": {"agree": 1, "disagree": 0}}, "all methods": {"on_each_member's_sign": {"agree": 2, "disagree": 0}, "on_each_pair's_order": {"agree": 1, "disagree": 0}}, "HSE06-D3(BJ) against r²SCAN+rVV10": {"on_each_member's_sign": {"agree": 2, "disagree": 0}, "on_each_pair's_order": {"agree": 1, "disagree": 0}, "mean_difference": 0.005, "mean_absolute_difference_as_percent_of_the_mean_size": 1.0, "mean_absolute_difference_in_changes_between_members_as_percent_of_their_mean_size": 1.7}, "rev-vdW-DF2 against r²SCAN+rVV10": {"on_each_member's_sign": {"agree": 2, "disagree": 0}, "on_each_pair's_order": {"agree": 1, "disagree": 0}, "mean_difference": -0.015, "mean_absolute_difference_as_percent_of_the_mean_size": 5.1, "mean_absolute_difference_in_changes_between_members_as_percent_of_their_mean_size": 8.3}, "RPBE against r²SCAN+rVV10": {"on_each_member's_sign": {"agree": 2, "disagree": 0}, "on_each_pair's_order": {"agree": 1, "disagree": 0}, "mean_difference": 0.02, "mean_absolute_difference_as_percent_of_the_mean_size": 12.2, "mean_absolute_difference_in_changes_between_members_as_percent_of_their_mean_size": 20.0}}}, {"quantity": "the saddle's energy from the gas, in eV", "methods_and_checks": ["Plane-wave PAW DFT on slabs in VASP 6.6.1, with no zero-point terms. A learned potential proposed the structures, r²SCAN+rVV10 converged them, and any other method is a single point on those. Where 17 saddles from the same search were set against experiments, mostly for small molecules on silicon and metals, r²SCAN+rVV10's energy from the gas was off by 0.38 eV on average (70% of their mean size), and too low in 16. Against seven measured activation energies of eliminations from silanes, halodisilanes and germanes in the gas, r²SCAN+rVV10 with zero-point terms was off by 0.18 eV on average (8%), and missed our mark on the changes between like reactions (0.28 eV off, or about 100% of their mean size). On those molecules ωB97M-V (7%) and CCSD(T) (5%) met our marks. The highest step of one atom's removal didn't predict the measured activation energies of eight whole etches of Si and SiO₂, and missed our mark. Three of those, all by halogens or their atoms, had a stage for which no path to a stable product was found, and the other five were off by 0.8 eV on average (about 80%). These checks, and any counts of repeated searches, are from calculations in our DFT code, another code. The quickest 26 of 28 steps that were searched afresh in both codes had the same sort of outcome, though in one a search found only a part of the path. Their r²SCAN+rVV10 barriers and other energies differed by a mean 0.018 eV (under 2%), and by at most 0.05 eV but for two reaction energies (0.13 and 0.28 eV), whose searches probably found different products. The other 2 weren't compared. RPBE has no dispersion term, so can put a state that dispersion binds, as it does a large adsorbed molecule, far too high. The methods' agreement is therefore also counted without it."], "members": [{"member": "HCl", "note": "The bond may stay as a dative one, so this is an addition across it.", "r²SCAN+rVV10": -0.27, "HSE06-D3(BJ)": -0.18, "rev-vdW-DF2": -0.19, "RPBE": 0.27}, {"member": "H₂O", "note": "The bond may stay as a dative one, so this is an addition across it.", "r²SCAN+rVV10": -0.21, "HSE06-D3(BJ)": -0.08, "rev-vdW-DF2": -0.11, "RPBE": 0.35}], "agreement": {"margin": 0.03, "all methods but RPBE": {"on_each_member's_sign": {"agree": 2, "disagree": 0}, "on_each_pair's_order": {"agree": 1, "disagree": 0}}, "all methods": {"on_each_member's_sign": {"agree": 0, "disagree": 2}, "on_each_pair's_order": {"agree": 1, "disagree": 0}}, "HSE06-D3(BJ) against r²SCAN+rVV10": {"on_each_member's_sign": {"agree": 2, "disagree": 0}, "on_each_pair's_order": {"agree": 1, "disagree": 0}, "mean_difference": 0.11, "mean_absolute_difference_as_percent_of_the_mean_size": 45.8, "mean_absolute_difference_in_changes_between_members_as_percent_of_their_mean_size": 66.7}, "rev-vdW-DF2 against r²SCAN+rVV10": {"on_each_member's_sign": {"agree": 2, "disagree": 0}, "on_each_pair's_order": {"agree": 1, "disagree": 0}, "mean_difference": 0.09, "mean_absolute_difference_as_percent_of_the_mean_size": 37.5, "mean_absolute_difference_in_changes_between_members_as_percent_of_their_mean_size": 33.3}, "RPBE against r²SCAN+rVV10": {"on_each_member's_sign": {"agree": 0, "disagree": 2}, "on_each_pair's_order": {"agree": 1, "disagree": 0}, "mean_difference": 0.55, "mean_absolute_difference_as_percent_of_the_mean_size": 229.2, "mean_absolute_difference_in_changes_between_members_as_percent_of_their_mean_size": 33.3}}}, {"quantity": "the adsorption energy, in eV", "methods_and_checks": ["Plane-wave PAW DFT on slabs in VASP 6.6.1, with no zero-point terms. A learned potential proposed the structures, r²SCAN+rVV10 converged them, and any other method is a single point on those. Where 17 saddles from the same search were set against experiments, mostly for small molecules on silicon and metals, r²SCAN+rVV10's energy from the gas was off by 0.38 eV on average (70% of their mean size), and too low in 16. Against seven measured activation energies of eliminations from silanes, halodisilanes and germanes in the gas, r²SCAN+rVV10 with zero-point terms was off by 0.18 eV on average (8%), and missed our mark on the changes between like reactions (0.28 eV off, or about 100% of their mean size). On those molecules ωB97M-V (7%) and CCSD(T) (5%) met our marks. The highest step of one atom's removal didn't predict the measured activation energies of eight whole etches of Si and SiO₂, and missed our mark. Three of those, all by halogens or their atoms, had a stage for which no path to a stable product was found, and the other five were off by 0.8 eV on average (about 80%). These checks, and any counts of repeated searches, are from calculations in our DFT code, another code. The quickest 26 of 28 steps that were searched afresh in both codes had the same sort of outcome, though in one a search found only a part of the path. Their r²SCAN+rVV10 barriers and other energies differed by a mean 0.018 eV (under 2%), and by at most 0.05 eV but for two reaction energies (0.13 and 0.28 eV), whose searches probably found different products. The other 2 weren't compared. RPBE has no dispersion term, so can put a state that dispersion binds, as it does a large adsorbed molecule, far too high. The methods' agreement is therefore also counted without it."], "members": [{"member": "HCl", "note": "The bond may stay as a dative one, so this is an addition across it.", "r²SCAN+rVV10": -0.46, "HSE06-D3(BJ)": -0.38, "rev-vdW-DF2": -0.39, "RPBE": 0.05}, {"member": "H₂O", "note": "The bond may stay as a dative one, so this is an addition across it.", "r²SCAN+rVV10": -1.0, "HSE06-D3(BJ)": -0.87, "rev-vdW-DF2": -0.85, "RPBE": -0.4}], "agreement": {"margin": 0.03, "all methods but RPBE": {"on_each_member's_sign": {"agree": 2, "disagree": 0}, "on_each_pair's_order": {"agree": 1, "disagree": 0}}, "all methods": {"on_each_member's_sign": {"agree": 1, "disagree": 1}, "on_each_pair's_order": {"agree": 1, "disagree": 0}}, "HSE06-D3(BJ) against r²SCAN+rVV10": {"on_each_member's_sign": {"agree": 2, "disagree": 0}, "on_each_pair's_order": {"agree": 1, "disagree": 0}, "mean_difference": 0.105, "mean_absolute_difference_as_percent_of_the_mean_size": 14.4, "mean_absolute_difference_in_changes_between_members_as_percent_of_their_mean_size": 9.3}, "rev-vdW-DF2 against r²SCAN+rVV10": {"on_each_member's_sign": {"agree": 2, "disagree": 0}, "on_each_pair's_order": {"agree": 1, "disagree": 0}, "mean_difference": 0.11, "mean_absolute_difference_as_percent_of_the_mean_size": 15.1, "mean_absolute_difference_in_changes_between_members_as_percent_of_their_mean_size": 14.8}, "RPBE against r²SCAN+rVV10": {"on_each_member's_sign": {"agree": 1, "disagree": 1}, "on_each_pair's_order": {"agree": 1, "disagree": 0}, "mean_difference": 0.555, "mean_absolute_difference_as_percent_of_the_mean_size": 76.0, "mean_absolute_difference_in_changes_between_members_as_percent_of_their_mean_size": 16.7}}}, {"quantity": "the reaction energy, in eV", "methods_and_checks": ["Plane-wave PAW DFT on slabs in VASP 6.6.1, with no zero-point terms. A learned potential proposed the structures, r²SCAN+rVV10 converged them, and any other method is a single point on those. Where 17 saddles from the same search were set against experiments, mostly for small molecules on silicon and metals, r²SCAN+rVV10's energy from the gas was off by 0.38 eV on average (70% of their mean size), and too low in 16. Against seven measured activation energies of eliminations from silanes, halodisilanes and germanes in the gas, r²SCAN+rVV10 with zero-point terms was off by 0.18 eV on average (8%), and missed our mark on the changes between like reactions (0.28 eV off, or about 100% of their mean size). On those molecules ωB97M-V (7%) and CCSD(T) (5%) met our marks. The highest step of one atom's removal didn't predict the measured activation energies of eight whole etches of Si and SiO₂, and missed our mark. Three of those, all by halogens or their atoms, had a stage for which no path to a stable product was found, and the other five were off by 0.8 eV on average (about 80%). These checks, and any counts of repeated searches, are from calculations in our DFT code, another code. The quickest 26 of 28 steps that were searched afresh in both codes had the same sort of outcome, though in one a search found only a part of the path. Their r²SCAN+rVV10 barriers and other energies differed by a mean 0.018 eV (under 2%), and by at most 0.05 eV but for two reaction energies (0.13 and 0.28 eV), whose searches probably found different products. The other 2 weren't compared. RPBE has no dispersion term, so can put a state that dispersion binds, as it does a large adsorbed molecule, far too high. The methods' agreement is therefore also counted without it."], "members": [{"member": "HCl", "note": "The bond may stay as a dative one, so this is an addition across it. It's to the lowest product found, which is at another bond or site than the path. The path's own is -0.61 eV in r²SCAN+rVV10.", "r²SCAN+rVV10": -0.74, "HSE06-D3(BJ)": -0.65, "rev-vdW-DF2": -0.59, "RPBE": -0.16}, {"member": "H₂O", "note": "The bond may stay as a dative one, so this is an addition across it. It's to the lowest product found, which is at another bond or site than the path. The path's own is -0.25 eV in r²SCAN+rVV10. ", "r²SCAN+rVV10": -0.39, "HSE06-D3(BJ)": -0.25, "rev-vdW-DF2": -0.28, "RPBE": 0.13}], "agreement": {"margin": 0.03, "all methods but RPBE": {"on_each_member's_sign": {"agree": 2, "disagree": 0}, "on_each_pair's_order": {"agree": 1, "disagree": 0}}, "all methods": {"on_each_member's_sign": {"agree": 1, "disagree": 1}, "on_each_pair's_order": {"agree": 1, "disagree": 0}}, "HSE06-D3(BJ) against r²SCAN+rVV10": {"on_each_member's_sign": {"agree": 2, "disagree": 0}, "on_each_pair's_order": {"agree": 1, "disagree": 0}, "mean_difference": 0.115, "mean_absolute_difference_as_percent_of_the_mean_size": 20.4, "mean_absolute_difference_in_changes_between_members_as_percent_of_their_mean_size": 14.3}, "rev-vdW-DF2 against r²SCAN+rVV10": {"on_each_member's_sign": {"agree": 2, "disagree": 0}, "on_each_pair's_order": {"agree": 1, "disagree": 0}, "mean_difference": 0.13, "mean_absolute_difference_as_percent_of_the_mean_size": 23.0, "mean_absolute_difference_in_changes_between_members_as_percent_of_their_mean_size": 11.4}, "RPBE against r²SCAN+rVV10": {"on_each_member's_sign": {"agree": 1, "disagree": 1}, "on_each_pair's_order": {"agree": 1, "disagree": 0}, "mean_difference": 0.55, "mean_absolute_difference_as_percent_of_the_mean_size": 97.3, "mean_absolute_difference_in_changes_between_members_as_percent_of_their_mean_size": 17.1}}}]}